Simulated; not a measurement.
{"step": "Al(iPr-amd)Cl2* → AlCl2* + iPr-amd*", "abbreviations": {"iPr-amd": "N,N'-diisopropylacetamidinate, C8H17N2"}, "face": "θ-CuAl₂(001)", "about": "Part of a network of reactions for the thermal atomic layer deposition of CuAl2 on itself. The slab was cut from the crystal at rev-vdW-DF2's lattice (a = 6.044, c = 4.870 Å), and is 7.1 Å thick, with its lowest 55% of atoms held and Al outermost. In rev-vdW-DF2 it had the lowest surface energy of 29 endings of 9 low-index faces that aren't polar, each in its smallest cell, at chemical potentials midway between those of the film's equilibria with its two neighbouring solids. In rev-vdW-DF2's tests of this slab with Cl, CO and an adatom, a finer k-mesh than the energies' moved an energy of adsorption by up to 0.07 eV (5.8%), a wider cell (where the site was the same) by 0.02 eV (1.8%), and more held layers by 0.10 eV (8.0%), where the percentages are of those energies' mean size. The film is taken to be this form of the crystal, though it may grow in another, or be amorphous.", "method": "Plane-wave PAW DFT in our DFT code. rev-vdW-DF2 made the structures and vibrations, from starts that learned potentials proposed, and r²SCAN+rVV10, optB88-vdW and RPBE are single points on those structures. optB88-vdW is close kin to rev-vdW-DF2, so their agreement shows little, and RPBE has no dispersion, so it binds large fragments too weakly. A star marks what is adsorbed. Each fragment is alone in its cell on a clean face, where a film that grows is crowded and rough. Energies are electronic, with no zero-point energy unless they say so. The slab is Al80Cu30, with its lowest 60 atoms held, in a cell of 1.83 nm² by 27.5 Å, with a dipole correction. Its k-mesh is 2×2 shifted for structures and 3×3 for energies, which are extrapolated from a Gaussian smearing of 0.2 eV. Each energy had a search for lower electronic states. rev-vdW-DF2's also tested for a magnet, and the other methods have spin only where it found one. Wavenumbers are with the slab held still, so by the reduced mass the stretch of a bond to one of its atoms is too low, by up to about half where that atom is much the lighter. Reactants and products are each at their lowest found, and apart, from runs that aren't among those timed here. Free molecules and solids were relaxed in rev-vdW-DF2 too, in cells and meshes of their own, and each method has one cutoff for them and the slab. Atoms count as bonded within 1.22 times the sum of their covalent radii plus 0.1 Å, and hollows of different stacking aren't told apart.", "search": "The learned potential PET-MAD began 32 scans, and refined the lowest, which it also tried at 24 other places. Another learned potential climbed from 32 copies of the lowest tops. DFT tried 1 of the lowest paths, and a lower one may exist. Moves between sites and conformers are taken to be faster than the step. One calculator jumped between all these structures, which is the likely cause of any warning on its trajectory's energy.", "known_errors": ["Against 15 barriers of small molecules on Ru, Rh, Ir and NiAl, derived from measurements (three are those of functionals that match molecular beams, one of them RPBE), the mean absolute error was 0.41 eV (46% of the mean size) in rev-vdW-DF2, 0.50 (55%) in r²SCAN+rVV10, 0.35 (39%) in optB88-vdW and 0.16 (18%) in RPBE. On average rev-vdW-DF2 put the 7 from the gas 0.56 eV (77%) too low, the 5 splittings on the surface 0.29 eV (31%) too low and the 3 recombinations 0.28 eV (22%) too high. In rev-vdW-DF2, 29 differences between them of over 0.2 eV (0.87 on average) were 58% off, and 86% had the right sign. So rev-vdW-DF2 missed our pass mark (0.2 eV and 25%, with differences under 50% off and 85% right in sign). RPBE met it. Trends between faces are barely tested. No measured case had a halogen, a precursor or a large ligand, or was on Mo or a silicide.", "In all 26 whole reactions that were checked against tabulated enthalpies (of metal halides, carbonyls and RuO₄), all four methods put the way from the gaseous precursor to the film too far uphill, by a mean 1.6 to 1.9 eV a molecule (47% to 57% of the mean size). Their spread doesn't show this error, and how it's shared among the steps is unknown.", "A random 162 steps were searched again on PET-MAD alone, about three times as hard and from another seed. In rev-vdW-DF2 its top was over 0.1 eV lower (about 14% of a typical barrier) in 24, and that much higher in 11. Only 10 of the lower ones were converged saddles that lead to the products, and those were at most 0.5 eV lower.", "As a test of the program alone, VASP made r²SCAN+rVV10 single points on the same structures for 1099 steps of smaller fragments without spin. Its barriers differed from our DFT code's by a mean 0.004 eV (0.6% of their mean size), and by at most 0.03."], "outcome": "The top is a saddle that was converged on DFT's forces, with a negative curvature along its mode. DFT relaxations from its two sides gave the structures before and after it. Those could stop at 0.05 eV/Å, so either may be a shelf and no true minimum.", "top_above_the_reactants_eV": {"rev-vdW-DF2": 0.94, "r²SCAN+rVV10": 1.27, "optB88-vdW": 0.85, "RPBE": 0.45, "range": "0.82 eV, 93% of their mean size (0.42 eV without RPBE)"}, "top_above_the_free_molecule_eV": {"rev-vdW-DF2": -0.36, "r²SCAN+rVV10": -0.21, "optB88-vdW": -0.52, "RPBE": 1.53, "range": "2.05 eV, 313% of their mean size (0.31 eV without RPBE)", "signs": "differ, but only by RPBE's"}, "reaction_energy_eV": {"rev-vdW-DF2": -0.09, "r²SCAN+rVV10": 0.15, "optB88-vdW": -0.21, "RPBE": -0.97, "range": "1.12 eV, 315% of their mean size (0.36 eV without RPBE)", "signs": "differ"}, "rates": {"about": "By transition-state theory, at kT/h over the highest in free energy of the top and the two sides, with no tunnelling, diffusion or count of equivalent paths. Where two fragments meet, a constant is per site, and is to be multiplied by both coverages. The adsorbate's atoms vibrate harmonically on a rigid slab, with imaginary modes and those under 50 cm⁻¹ raised to that, which understates the entropy of what is loosely bound.", "°C": [200, 300, 400], "forward": {"rev-vdW-DF2_zero_point_change_to_the_top_eV": 0.02, "rev-vdW-DF2_prefactor_over_the_top_at_300_°C_per_s": "1.0e+14", "log10_rate_constant_per_s": {"rev-vdW-DF2": [3.8, 5.6, 6.9], "r²SCAN+rVV10": [0.2, 2.7, 4.4], "optB88-vdW": [4.7, 6.3, 7.5], "RPBE": [8.9, 9.9, 10.5], "range": [8.7, 7.2, 6.1], "range_without_RPBE": [4.5, 3.6, 3.1]}}, "backward": {"rev-vdW-DF2_zero_point_change_to_the_top_eV": 0.0, "rev-vdW-DF2_prefactor_over_the_top_at_300_°C_per_s": "3.3e+11", "log10_rate_constant_per_s": {"rev-vdW-DF2": [0.6, 2.5, 3.8], "r²SCAN+rVV10": [-0.4, 1.7, 3.1], "optB88-vdW": [0.2, 2.1, 3.5], "RPBE": [-3.7, -1.1, 0.8], "range": [4.3, 3.6, 3.0], "range_without_RPBE": [1.0, 0.8, 0.7]}}, "from_the_gas": {"about": "Of an ideal gas that is trapped at every collision, and then either leaves or takes this step, on 15 sites a nm².", "collisions_per_site_and_s_at_10_Pa": [5200.0, 4700.0, 4400.0], "log10_chance_per_collision": {"rev-vdW-DF2": [-4.3, -4.8, -5.1], "r²SCAN+rVV10": [-5.9, -6.1, -6.3], "optB88-vdW": [-2.5, -3.4, -3.9], "RPBE": [-24.4, -21.4, -19.2], "range": [21.9, 18.0, 15.3], "range_without_RPBE": [3.4, 2.7, 2.4]}}}, "in_rev-vdW-DF2": {"apart": {"Al(iPr-amd)Cl2*": "Al to 4 Al and 1 Cu; C to 1 Al; N to 1 Al (×2); Cl to 1 Al (×2)", "AlCl2*": "Al to 2 Al; Cl to 1 Al", "iPr-amd*": "N to 1 Al (×2)"}, "along_the_path": {"before": {"eV_against_the_top_on_the_structures_mesh": -0.68, "parting_Al1–N7_Å": 1.94, "bonded": "Al to 1 Al; N to 1 Al; Cl to 1 Al"}, "top": {"eV_against_the_top_on_the_structures_mesh": 0.0, "parting_Al1–N7_Å": 2.85, "bonded": "Al to 1 Al; N to 1 Al (×2); Cl to 1 Al"}, "after": {"eV_against_the_top_on_the_structures_mesh": -0.37, "parting_Al1–N7_Å": 4.44, "bonded": "Al to 2 Al; N to 1 Al (×2); Cl to 1 Al"}}, "at_the_top": {"bonds_to_the_slab_Å": {"Al1–Al(s)": [2.53], "N7–Al(s)": [2.09], "N18–Al(s)": [1.97], "Cl30–Al(s)": [2.5]}, "own_bonds_Å": {"C2–C6": 1.51, "C6–N7": 1.37, "N7–C8": 1.51, "C8–C10": 1.54, "C8–C14": 1.52, "C6–N18": 1.34, "N18–C19": 1.51, "C19–C21": 1.53, "C19–C25": 1.54, "Al1–Cl29": 2.15, "Al1–Cl30": 2.27}, "bader_charge_e": -1.66, "bader_charges_e": {"Al1": 1.04, "C2": 0.01, "C6": 0.94, "N7": -1.3, "C8": 0.31, "C10": 0.01, "C14": 0.0, "N18": -1.35, "C19": 0.3, "C21": 0.03, "C25": 0.01, "Cl29": -0.81, "Cl30": -0.88}, "work_function_eV": {"clean": 4.06, "with_it": 3.68}, "largest_move_of_a_slab_atom_Å": 0.53, "wavenumbers_cm-1": "94i 33 46 64 68 76 94 110 116 127 139 149 156 165 178 187 202 214 230 230 261 263 282 305 343 360 380 416 435 453 482 489 525 586 670 760 799 862 890 904 919 931 949 988 992 1011 1088 1101 1114 1121 1145 1152 1279 1280 1302 1324 1338 1341 1348 1367 1370 1373 1412 1422 1423 1429 1433 1438 1443 1449 1451 1467 1475 2815 2901 2911 2932 2948 2957 2984 2985 2991 3011 3023 3025 3030 3031 3044 3058 3127", "structure_Å": "Al1 0.00 0.00 2.44; C2 -1.74 3.60 4.25; H3 -1.96 4.64 3.98; H4 -0.88 3.61 4.94; H5 -2.59 3.21 4.79; C6 -1.40 2.86 2.97; N7 -2.19 1.83 2.52; C8 -3.27 1.39 3.49; H9 -3.86 2.28 3.75; C10 -2.69 0.75 4.77; H11 -2.41 -0.29 4.58; H12 -1.80 1.26 5.16; H13 -3.46 0.76 5.55; C14 -4.26 0.39 2.90; H15 -4.88 -0.01 3.71; H16 -3.76 -0.45 2.40; H17 -4.94 0.88 2.19; N18 -0.35 3.30 2.27; C19 0.72 4.16 2.88; H20 1.39 4.34 2.01; C21 1.60 3.43 3.89; H22 2.44 4.09 4.17; H23 1.08 3.14 4.81; H24 2.02 2.52 3.45; C25 0.33 5.57 3.35; H26 1.21 6.23 3.25; H27 -0.47 6.00 2.72; H28 0.01 5.61 4.40; Cl29 0.80 0.11 4.43; Cl30 -1.38 -1.80 2.57; Al(s) 0.33 0.50 -0.02; Al(s) -2.35 1.48 0.47; Al(s) -0.15 3.42 0.32; Al(s) -1.83 -1.90 0.11"}}, "notes": ["Whatever has over nine atoms other than H is in a wider cell than the rest. Each energy is taken against its own cell's clean slab.", "In RPBE the reactant lies above the free molecule at this structure, so that method's rates here mean little.", "No barrier was sought between the gas and its adsorbed state."], "run_times": ["a search for a fragment's poses with the learned potential PET-MAD (140 atoms): 1,162 s on 16 vCPUs (Intel Xeon).", "a search for a step's saddles with the learned potential PET-MAD (140 atoms): 3,221 s on 16 vCPUs (AMD EPYC).", "rev-vdW-DF2 search for a saddle and its ends in our DFT code, with the learned potential PET-MAD choosing the steps (140 atoms): 796 s on 16 vCPUs (AMD EPYC).", "rev-vdW-DF2 relaxation of a slab in our DFT code (110 atoms): 31 s on 16 vCPUs (AMD EPYC).", "rev-vdW-DF2 single point on a slab in our DFT code, with a search for lower electronic states, 3 runs (110 to 140 atoms): 26 to 446 s each on 16 vCPUs (AMD EPYC).", "r²SCAN+rVV10 single point on a slab in our DFT code, with a search for lower electronic states, 2 runs (110 to 140 atoms): 165 to 364 s each on 16 vCPUs (AMD EPYC, Intel Xeon).", "optB88-vdW single point on a slab in our DFT code, with a search for lower electronic states, 2 runs (110 to 140 atoms): 61 to 91 s each on 16 vCPUs (AMD EPYC).", "RPBE single point on a slab in our DFT code, with a search for lower electronic states, 2 runs (110 to 140 atoms): 47 to 71 s each on 16 vCPUs (AMD EPYC).", "searches for saddles and their ends with a learned potential, and not DFT (140 atoms): 15 s on one shared H100.", "rev-vdW-DF2 force constants of an adsorbate by finite differences in our DFT code, 5 runs (140 atoms): 885 to 1,575 s each on 16 vCPUs (AMD EPYC, Intel Xeon)."]}